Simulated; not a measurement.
{"formula": "Y3Pd3Ag2", "space_group": "P6_3/mcm", "property": "electric field gradients and quadrupole couplings", "method": {"name": "r²SCAN", "program": "our DFT code", "known_error": "In our tests on 74 crystals, 83 quadrupole couplings of various elements lay typically 10% from the measured ones, and within 25% four times in five, though small ones can be far off."}, "notes": ["The gradients are for atoms at rest. Vzz is the tensor's principal value of largest size. A coupling is the size of eQVzz/h, for the isotope's tabulated quadrupole moment Q (Stone, IAEA, INDC(NDS)-0833, 2021).", "The gradient at Pd is what is left of large parts that cancel. In our repeats of gradients over 0.3 × 10²¹ V/m² that passed our other checks, our DFT code's and VASP's sizes differed by over a quarter at 3 of 36 sites of Pd and 12 of 55 of Pt."], "caution": "Some of these results are doubtful; see the notes after them.", "structure": {"cell": {"a": 8.403, "c": 5.625}, "sites": [["Y", "6g", 0.2833, 0, 0.25], ["Pd", "6g", 0.62, 0, 0.25], ["Ag", "4d", "1/3", "2/3", 0]], "relaxed_in": "r²SCAN", "starting_structure": "a calculated one from the Alexandria database"}, "values": {"sites": {"Y": {"Vzz_1e21_V_per_m2": -4.44, "asymmetry": 0.55}, "Pd": {"Vzz_1e21_V_per_m2": -7.13, "asymmetry": 0.28, "Vzz_axis": "at right angles to c", "isotope": "105Pd", "quadrupole_coupling_size_MHz": 114, "highest_NQR_line_MHz": 33.6}, "Ag": {"Vzz_1e21_V_per_m2": -1.48, "asymmetry": 0.0}}}, "ground_state": {"method": "r²SCAN", "program": "our DFT code", "energy_above_hull_meV_per_atom": 91, "magnetic_order": "none"}, "notes_on_the_results": {"notes": ["By Löwdin's projections, Pd's d orbitals hold 9.37 electrons, and dxy + dx²−y² − (dxz + dyz)/2 − dz² is −0.05, with z along the axis of Vzz. These counts move charge from anions to cations, so they compare only between sites with like neighbours, and to about 0.03 electron. A positive imbalance makes Vzz more positive, but uneven p orbitals, which aren't counted, often outweigh it.", "At Y and Ag, a coarser mesh of k-points may change the gradient by up to a quarter, or by 0.04 × 10²¹ V/m² where it is small."]}, "run_times": {"this_property": ["Our DFT code, r²SCAN single point with electric field gradients (16 atoms, 768 k-points): 13 s on 16 vCPUs (AMD EPYC).", "Our DFT code, r²SCAN single point with electric field gradients (16 atoms, 324 k-points): 18 s on 4 vCPUs (AMD EPYC).", "Our DFT code, r²SCAN single point (16 atoms, 324 k-points): 27 s on 4 vCPUs (AMD EPYC).", "Together these used 6.5 vCPU-minutes."]}}